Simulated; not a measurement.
{"formula": "Ba4Mn3HfO12", "space_group": "R-3m", "property": "electronic permittivity and Born charges", "method": {"name": "HSE06 perturbation theory, with the ions held, on the structure from r²SCAN+U (U = 1.7 eV on Mn), in its magnetic order", "program": "dft", "known_error": "In our tests of HSE06 on 15 magnetic insulators, beside four in which it gave no value or didn't finish, the electronic permittivity was typically 6% from the measured one, and no crystal's mean error was much over 10%, except in two compounds of Eu, whose values were 20 and 51% too high."}, "notes": ["The indices and the reflectance, at normal incidence, hold well below the gap and above the vibrations, and the polarisability is by Clausius and Mossotti's relation. A single permittivity is a mean over directions, and the single index and the reflectance follow from the mean electronic permittivity. The principal indices are listed lowest first, and the birefringence is their spread.", "Tensors have x along a and y in the plane of a and b, and a Born tensor is that of the atom at its site's listed position, with a row for each direction of the field. An element's sites are numbered in the structure's order.", "The structure's stability wasn't tested in HSE06.", "The values leave out spin–orbit coupling.", "The remaining notes are on the crystal's structure and ground state.", "In our tests on oxides, the gap in r²SCAN with a U missed measured ones by 0.5 eV on average, and was about as often too wide as too narrow.", "r²SCAN+U can choose the wrong magnetic order, or give one to a crystal that really has none."], "values": {"electronic_permittivity": 4.84, "refractive_index": 2.2, "principal_refractive_indices": [2.128, 2.128, 2.339], "birefringence": 0.21, "reflectance_below_the_gap": 0.141, "electronic_polarisability_Å3_per_formula_unit": 35.8, "electronic_permittivity_tensor": [[4.53, 0, 0], [0, 4.53, 0], [0, 0, 5.47]], "born_charges_e": [{"site": "Ba1", "mean": 2.95, "tensor": [[2.98, 0, 0], [0, 2.98, 0], [0, 0, 2.89]]}, {"site": "Ba2", "mean": 2.85, "tensor": [[3.05, 0, 0], [0, 3.05, 0], [0, 0, 2.43]]}, {"site": "Mn1", "mean": 3.3, "tensor": [[1.99, 0, 0], [0, 1.99, 0], [0, 0, 5.93]]}, {"site": "Mn2", "mean": 4.22, "tensor": [[3.63, 0, 0], [0, 3.63, 0], [0, 0, 5.4]]}, {"site": "Hf", "mean": 6.89, "tensor": [[6.71, 0, 0], [0, 6.71, 0], [0, 0, 7.25]]}, {"site": "O1", "mean": -2.17, "tensor": [[-2.15, 0.47, -0.04], [0.47, -1.6, 0.02], [0.18, -0.1, -2.74]]}, {"site": "O2", "mean": -2.87, "tensor": [[-3.33, 0.92, -1.26], [0.92, -2.26, 0.73], [-1.6, 0.93, -3.02]]}]}, "structure": {"cell": {"a": 5.732, "c": 28.128}, "sites": [["Ba", "6c", 0, 0, 0.2145], ["Ba", "6c", 0, 0, 0.3708], ["Mn", "3a", 0, 0, 0], ["Mn", "6c", 0, 0, 0.0889], ["Hf", "3b", 0, 0, 0.5], ["O", "18h", 0.1466, 0.8534, 0.9568], ["O", "18h", 0.1614, 0.8386, 0.1247]], "relaxed_in": "r²SCAN+U (U = 1.7 eV on Mn)", "starting_structure": "a guess, made by putting other elements into another crystal's structure, and relaxing or resizing it with learned potentials"}, "ground_state": {"method": "r²SCAN+U", "program": "dft", "energy_above_hull_meV_per_atom": 0, "magnetic_order": "antiferromagnetic"}, "run_times": {"this_property": ["HSE06 single point (40 atoms, 16 k-points, spin-polarised): 75 s on 16 vCPUs (AMD EPYC).", "HSE06 DFPT permittivity and Born charges with their ground state (40 atoms, 16 k-points, further k-points of its own for the field's response, spin-polarised): 13 min on 32 vCPUs (AMD EPYC).", "Together these used 7.5 vCPU-hours."]}}